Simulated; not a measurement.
{"material": "amorphous Sn₀.₈Hf₀.₂O₂ on 4H-SiC", "family": "amorphous insulators on GaN and silicon carbide", "design": {"channel": "4H-SiC", "host": "Sn", "guest": "Hf", "share": 0.2, "nitrogen": 0}, "what": "one periodic stack of amorphous Sn₀.₈Hf₀.₂O₂ and 4H-SiC(0001), with two interfaces", "formula": "Hf7Sn28C120H24O82Si120", "method": "Quenched from the melt with the learned potential PET-MAD, and partly relaxed in r²SCAN with the channel's inner planes held. The barriers use this stack's line-up, HSE06 edges for the channel, and dielectric-dependent PBE0 edges for the vibrating glass. The channel is two mirrored halves, whose backs are capped with hydrogen and face each other across a gap.", "check_against_measurements": {"summary": "Barriers for holes were compared with 18 photoemission values from three groups, mostly of simple oxides on GaN. A change of insulator within one group's values was 0.63 eV off, against 1.03 eV for predicting no change, but among the metal oxides alone it was hardly better than predicting no change. Barriers for electrons failed the same check (1.6 eV off, no better than no change), and oxynitrides, the interface's own dipole and the other properties are unchecked.", "properties": {"barrier for holes": {"bar": "missed, with an error in a change of 0.63 eV, where 0.5 was allowed and predicting no change gives 1.03", "least_change_taken_as_resolved": "0.65 eV"}}, "failed": {"barrier for electrons": "an error in a change of 1.63 eV, against a bar of 0.50 and 1.60 for predicting no change"}}, "known_limit": "Against 12 measured cases on GaN and SiC, ten of this method's conduction edges were within about 0.8 eV, as often high as low. MgO's was about 3 eV too low, and that of an oxide of Al and Ti 1.5 eV too high. So a change in the barrier for electrons between insulators was no better than predicting none.", "caveats": ["By our own rule, a cell is partly crystallised if its cations' strongest Bragg peak is over half a perfect crystal's. Glassy ones have 0.15 to 0.4 of it, and some lie between.", "The hybrid's gaps of these glasses can miss those of real films by about 2 eV either way. Silica's is 9.9 eV against a measured 8.9 (Afanas'ev and Stesmans, 2000), and MgO's barriers on GaN are 2.3 eV for holes and 0.1 for electrons, against a measured 1.2 and 2.8 (Supardan and colleagues, 2019)."], "quench_ps": 13.8, "partly_crystallised": false, "strongest_bragg_peak_of_the_cations": 0.361, "barriers_ev": {"electrons": -1.763, "holes": 2.227}, "r2scan_gap_at_one_k_point_ev": 1.296, "largest_force_left_ev_angstrom": 0.101, "structure_from_learned_potential": {"lattice_angstrom": [[9.228, 5.328, 0.0], [-9.228, 5.328, 0.0], [0.0, 0.0, 45.361]], "sites_fractional": [["Si", 0.9953, 0.494, 0.6042], ["Si", 0.1635, 0.8295, 0.6042], ["Si", 0.0003, 0.9965, 0.6055], ["Si", 0.1655, 0.3292, 0.6052], ["Si", 0.3304, 0.6621, 0.6031], ["Si", 0.328, 0.1629, 0.6059], ["Si", 0.4955, 0.4983, 0.6027], ["Si", 0.6651, 0.8317, 0.6042], ["Si", 0.498, 0.9928, 0.6061], ["Si", 0.6624, 0.3314, 0.6031], ["Si", 0.8296, 0.6628, 0.6035], ["Si", 0.8307, 0.1624, 0.6042], ["C", 0.1622, 0.6629, 0.5905], ["C", 0.3327, 0.9978, 0.5918], ["C", 0.1649, 0.1634, 0.5905], ["C", 0.3291, 0.4959, 0.5896], ["C", 0.4979, 0.8305, 0.5899], ["C", 0.4949, 0.329, 0.5905], ["C", 0.6638, 0.6647, 0.5898], ["C", 0.834, 0.9984, 0.5908], ["C", 0.663, 0.1626, 0.5911], ["C", 0.8304, 0.4961, 0.5895], ["C", 0.9984, 0.8302, 0.5904], ["C", 0.998, 0.3288, 0.5908], ["Si", 0.1655, 0.6661, 0.5488], ["Si", 0.3335, 1.0, 0.5494], ["Si", 0.1664, 0.1661, 0.5491], ["Si", 0.3324, 0.4991, 0.5485], ["Si", 0.4997, 0.8332, 0.5488], ["Si", 0.4986, 0.3321, 0.5488], ["Si", 0.666, 0.6665, 0.5486], ["Si", 0.834, 0.0001, 0.5491], ["Si", 0.6657, 0.1655, 0.5491], ["Si", 0.833, 0.4994, 0.5485], ["Si", 0.9999, 0.833, 0.5489], ["Si", 0.9997, 0.3322, 0.549], ["C", 0.1667, 0.5, 0.5349], ["C", 0.3333, 0.8333, 0.5349], ["C", 0.1667, 1.0, 0.5349], ["C", 0.3333, 0.3333, 0.5349], ["C", 0.5, 0.6667, 0.5349], ["C", 0.5, 0.1667, 0.5349], ["C", 0.6667, 0.5, 0.5349], ["C", 0.8333, 0.8333, 0.5349], ["C", 0.6667, 1.0, 0.5349], ["C", 0.8333, 0.3333, 0.5349], ["C", 0.0, 0.6667, 0.5349], ["C", 0.0, 0.1667, 0.5349], ["Si", 0.1667, 0.5, 0.4931], ["Si", 0.3333, 0.8333, 0.4931], ["Si", 0.1667, 1.0, 0.4931], ["Si", 0.3333, 0.3333, 0.4931], ["Si", 0.5, 0.6667, 0.4931], ["Si", 0.5, 0.1667, 0.4931], ["Si", 0.6667, 0.5, 0.4931], ["Si", 0.8333, 0.8333, 0.4931], ["Si", 0.6667, 1.0, 0.4931], ["Si", 0.8333, 0.3333, 0.4931], ["Si", 0.0, 0.6667, 0.4931], ["Si", 0.0, 0.1667, 0.4931], ["C", 0.1667, 0.6667, 0.4792], ["C", 0.3333, 0.0, 0.4792], ["C", 0.1667, 0.1667, 0.4792], ["C", 0.3333, 0.5, 0.4792], ["C", 0.5, 0.8333, 0.4792], ["C", 0.5, 0.3333, 0.4792], ["C", 0.6667, 0.6667, 0.4792], ["C", 0.8333, 0.0, 0.4792], ["C", 0.6667, 0.1667, 0.4792], ["C", 0.8333, 0.5, 0.4792], ["C", 0.0, 0.8333, 0.4792], ["C", 0.0, 0.3333, 0.4792], ["Si", 0.1667, 0.6667, 0.4376], ["Si", 0.3333, 0.0, 0.4376], ["Si", 0.1667, 0.1667, 0.4376], ["Si", 0.3333, 0.5, 0.4376], ["Si", 0.5, 0.8333, 0.4376], ["Si", 0.5, 0.3333, 0.4376], ["Si", 0.6667, 0.6667, 0.4376], ["Si", 0.8333, 0.0, 0.4376], ["Si", 0.6667, 0.1667, 0.4376], ["Si", 0.8333, 0.5, 0.4376], ["Si", 0.0, 0.8333, 0.4376], ["Si", 0.0, 0.3333, 0.4376], ["C", 1.0, 0.5, 0.4239], ["C", 0.1667, 0.8333, 0.4239], ["C", 0.0, 0.0, 0.4239], ["C", 0.1667, 0.3333, 0.4239], ["C", 0.3333, 0.6667, 0.4239], ["C", 0.3333, 0.1667, 0.4239], ["C", 0.5, 0.5, 0.4239], ["C", 0.6667, 0.8333, 0.4239], ["C", 0.5, 1.0, 0.4239], ["C", 0.6667, 0.3333, 0.4239], ["C", 0.8333, 0.6667, 0.4239], ["C", 0.8333, 0.1667, 0.4239], ["Si", 1.0, 0.5, 0.3821], ["Si", 0.1667, 0.8333, 0.3821], ["Si", 0.0, 0.0, 0.3821], ["Si", 0.1667, 0.3333, 0.3821], ["Si", 0.3333, 0.6667, 0.3821], ["Si", 0.3333, 0.1667, 0.3821], ["Si", 0.5, 0.5, 0.3821], ["Si", 0.6667, 0.8333, 0.3821], ["Si", 0.5, 1.0, 0.3821], ["Si", 0.6667, 0.3333, 0.3821], ["Si", 0.8333, 0.6667, 0.3821], ["Si", 0.8333, 0.1667, 0.3821], ["C", 0.1667, 0.6667, 0.3682], ["C", 0.3333, 0.0, 0.3682], ["C", 0.1667, 0.1667, 0.3682], ["C", 0.3333, 0.5, 0.3682], ["C", 0.5, 0.8333, 0.3682], ["C", 0.5, 0.3333, 0.3682], ["C", 0.6667, 0.6667, 0.3682], ["C", 0.8333, 0.0, 0.3682], ["C", 0.6667, 0.1667, 0.3682], ["C", 0.8333, 0.5, 0.3682], ["C", 0.0, 0.8333, 0.3682], ["C", 0.0, 0.3333, 0.3682], ["H", 0.1667, 0.6667, 0.3446], ["H", 0.3333, 0.0, 0.3446], ["H", 0.1667, 0.1667, 0.3446], ["H", 0.3333, 0.5, 0.3446], ["H", 0.5, 0.8333, 0.3446], ["H", 0.5, 0.3333, 0.3446], ["H", 0.6667, 0.6667, 0.3446], ["H", 0.8333, 0.0, 0.3446], ["H", 0.6667, 0.1667, 0.3446], ["H", 0.8333, 0.5, 0.3446], ["H", 0.0, 0.8333, 0.3446], ["H", 0.0, 0.3333, 0.3446], ["Si", 0.0015, 0.5082, 0.9993], ["Si", 0.1676, 0.8391, 0.0011], ["Si", 0.003, 0.0098, 0.0003], ["Si", 0.169, 0.3406, 0.9991], ["Si", 0.3324, 0.6729, 0.9991], ["Si", 0.3351, 0.1758, 0.0004], ["Si", 0.5034, 0.5083, 0.9985], ["Si", 0.6664, 0.838, 0.9994], ["Si", 0.5043, 0.0082, 0.0002], ["Si", 0.6698, 0.3375, 0.9984], ["Si", 0.8335, 0.675, 0.9997], ["Si", 0.8353, 0.1726, 0.9996], ["C", 0.1673, 0.673, 0.0144], ["C", 0.3351, 0.0065, 0.0135], ["C", 0.1685, 0.1741, 0.0142], ["C", 0.3353, 0.5064, 0.013], ["C", 0.5002, 0.8388, 0.0134], ["C", 0.5031, 0.34, 0.013], ["C", 0.6678, 0.6724, 0.0141], ["C", 0.8346, 0.0048, 0.0135], ["C", 0.6693, 0.1722, 0.0142], ["C", 0.8339, 0.5068, 0.013], ["C", 0.0016, 0.8404, 0.0137], ["C", 0.0022, 0.3403, 0.0132], ["Si", 0.1668, 0.6675, 0.0555], ["Si", 0.3338, 0.001, 0.0554], ["Si", 0.1669, 0.1682, 0.0555], ["Si", 0.3338, 0.5012, 0.0548], ["Si", 0.5, 0.8341, 0.055], ["Si", 0.5009, 0.3348, 0.0549], ["Si", 0.6666, 0.6673, 0.0553], ["Si", 0.8334, 0.0007, 0.0551], ["Si", 0.6673, 0.1676, 0.0554], ["Si", 0.8331, 0.5009, 0.0548], ["Si", 0.9999, 0.8342, 0.0555], ["Si", 0.0004, 0.3347, 0.0549], ["C", 0.1667, 0.5, 0.0693], ["C", 0.3333, 0.8333, 0.0693], ["C", 0.1667, 1.0, 0.0693], ["C", 0.3333, 0.3333, 0.0693], ["C", 0.5, 0.6667, 0.0693], ["C", 0.5, 0.1667, 0.0693], ["C", 0.6667, 0.5, 0.0693], ["C", 0.8333, 0.8333, 0.0693], ["C", 0.6667, 1.0, 0.0693], ["C", 0.8333, 0.3333, 0.0693], ["C", 0.0, 0.6667, 0.0693], ["C", 0.0, 0.1667, 0.0693], ["Si", 0.1667, 0.5, 0.111], ["Si", 0.3333, 0.8333, 0.111], ["Si", 0.1667, 1.0, 0.111], ["Si", 0.3333, 0.3333, 0.111], ["Si", 0.5, 0.6667, 0.111], ["Si", 0.5, 0.1667, 0.111], ["Si", 0.6667, 0.5, 0.111], ["Si", 0.8333, 0.8333, 0.111], ["Si", 0.6667, 1.0, 0.111], ["Si", 0.8333, 0.3333, 0.111], ["Si", 0.0, 0.6667, 0.111], ["Si", 0.0, 0.1667, 0.111], ["C", 0.1667, 0.6667, 0.1249], ["C", 0.3333, 0.0, 0.1249], ["C", 0.1667, 0.1667, 0.1249], ["C", 0.3333, 0.5, 0.1249], ["C", 0.5, 0.8333, 0.1249], ["C", 0.5, 0.3333, 0.1249], ["C", 0.6667, 0.6667, 0.1249], ["C", 0.8333, 0.0, 0.1249], ["C", 0.6667, 0.1667, 0.1249], ["C", 0.8333, 0.5, 0.1249], ["C", 0.0, 0.8333, 0.1249], ["C", 0.0, 0.3333, 0.1249], ["Si", 0.1667, 0.6667, 0.1665], ["Si", 0.3333, 0.0, 0.1665], ["Si", 0.1667, 0.1667, 0.1665], ["Si", 0.3333, 0.5, 0.1665], ["Si", 0.5, 0.8333, 0.1665], ["Si", 0.5, 0.3333, 0.1665], ["Si", 0.6667, 0.6667, 0.1665], ["Si", 0.8333, 0.0, 0.1665], ["Si", 0.6667, 0.1667, 0.1665], ["Si", 0.8333, 0.5, 0.1665], ["Si", 0.0, 0.8333, 0.1665], ["Si", 0.0, 0.3333, 0.1665], ["C", 1.0, 0.5, 0.1803], ["C", 0.1667, 0.8333, 0.1803], ["C", 0.0, 0.0, 0.1803], ["C", 0.1667, 0.3333, 0.1803], ["C", 0.3333, 0.6667, 0.1803], ["C", 0.3333, 0.1667, 0.1803], ["C", 0.5, 0.5, 0.1803], ["C", 0.6667, 0.8333, 0.1803], ["C", 0.5, 1.0, 0.1803], ["C", 0.6667, 0.3333, 0.1803], ["C", 0.8333, 0.6667, 0.1803], ["C", 0.8333, 0.1667, 0.1803], ["Si", 1.0, 0.5, 0.222], ["Si", 0.1667, 0.8333, 0.222], ["Si", 0.0, 0.0, 0.222], ["Si", 0.1667, 0.3333, 0.222], ["Si", 0.3333, 0.6667, 0.222], ["Si", 0.3333, 0.1667, 0.222], ["Si", 0.5, 0.5, 0.222], ["Si", 0.6667, 0.8333, 0.222], ["Si", 0.5, 1.0, 0.222], ["Si", 0.6667, 0.3333, 0.222], ["Si", 0.8333, 0.6667, 0.222], ["Si", 0.8333, 0.1667, 0.222], ["C", 0.1667, 0.6667, 0.2359], ["C", 0.3333, 0.0, 0.2359], ["C", 0.1667, 0.1667, 0.2359], ["C", 0.3333, 0.5, 0.2359], ["C", 0.5, 0.8333, 0.2359], ["C", 0.5, 0.3333, 0.2359], ["C", 0.6667, 0.6667, 0.2359], ["C", 0.8333, 0.0, 0.2359], ["C", 0.6667, 0.1667, 0.2359], ["C", 0.8333, 0.5, 0.2359], ["C", 0.0, 0.8333, 0.2359], ["C", 0.0, 0.3333, 0.2359], ["H", 0.1667, 0.6667, 0.2595], ["H", 0.3333, 0.0, 0.2595], ["H", 0.1667, 0.1667, 0.2595], ["H", 0.3333, 0.5, 0.2595], ["H", 0.5, 0.8333, 0.2595], ["H", 0.5, 0.3333, 0.2595], ["H", 0.6667, 0.6667, 0.2595], ["H", 0.8333, 0.0, 0.2595], ["H", 0.6667, 0.1667, 0.2595], ["H", 0.8333, 0.5, 0.2595], ["H", 0.0, 0.8333, 0.2595], ["H", 0.0, 0.3333, 0.2595], ["O", 0.1692, 0.3272, 0.6409], ["O", 0.2881, 0.1806, 0.8439], ["O", 0.3314, 0.8545, 0.9168], ["Sn", 0.8341, 0.1709, 0.811], ["O", 0.0059, 0.9501, 0.8686], ["Sn", 0.3305, 0.5241, 0.8821], ["O", 0.8351, 0.6995, 0.9635], ["O", 0.0701, 0.8141, 0.8305], ["Hf", 0.9515, 0.7304, 0.8686], ["O", 0.6334, 0.7934, 0.7414], ["O", 0.6025, 0.3388, 0.8626], ["O", 0.1761, 0.0316, 0.9186], ["Sn", 0.3634, 0.8343, 0.8261], ["O", 0.8357, 0.1707, 0.9641], ["Sn", 0.3078, 0.782, 0.6669], ["O", 0.4988, 0.9916, 0.7504], ["Hf", 0.98, 0.3742, 0.8777], ["O", 0.3563, 0.7132, 0.8618], ["Sn", 0.1505, 0.1403, 0.7467], ["O", 0.4599, 0.5133, 0.8499], ["Sn", 0.6751, 0.972, 0.6706], ["O", 0.6581, 0.8686, 0.8637], ["O", 0.6811, 0.557, 0.9103], ["O", 0.8237, 0.6571, 0.6388], ["O", 0.4555, 0.9901, 0.8586], ["O", 0.3145, 0.6759, 0.9637], ["O", 0.713, 0.1745, 0.6932], ["Sn", 0.1408, 0.9763, 0.6703], ["O", 0.9875, 0.8201, 0.6964], ["O", 0.6589, 0.8353, 0.9638], ["O", 0.9017, 0.0289, 0.827], ["O", 0.3144, 0.1593, 0.6427], ["O", 0.3228, 0.6532, 0.6385], ["Sn", 0.5364, 0.3631, 0.9009], ["Sn", 0.4858, 0.1765, 0.8373], ["Sn", 0.0131, 0.5693, 0.8117], ["O", 0.3417, 0.3553, 0.9063], ["O", 0.9447, 0.4193, 0.7259], ["O", 0.3275, 0.1751, 0.964], ["Hf", 0.1619, 0.6525, 0.935], ["O", 0.4962, 0.4019, 0.6909], ["Sn", 0.2988, 0.881, 0.7357], ["O", 0.638, 0.1655, 0.8092], ["O", 0.9835, 0.553, 0.8565], ["O", 0.8274, 0.003, 0.6992], ["Sn", 0.4826, 0.6654, 0.7741], ["Sn", 0.3454, 0.0239, 0.9393], ["O", 0.1715, 0.8339, 0.6412], ["Sn", 0.6216, 0.7093, 0.8361], ["O", 0.495, 0.3145, 0.7979], ["Sn", 0.9642, 0.6308, 0.7139], ["O", 0.9794, 0.9527, 0.7516], ["O", 0.1152, 0.7074, 0.746], ["Sn", 0.3096, 0.3286, 0.67], ["Hf", 0.8612, 0.0199, 0.8788], ["O", 0.8394, 0.5408, 0.7929], ["O", 0.2143, 0.6942, 0.8001], ["Sn", 0.9901, 0.8544, 0.9369], ["O", 0.3138, 0.4981, 0.7932], ["O", 0.8061, 0.6395, 0.7376], ["Sn", 0.8212, 0.3342, 0.6634], ["Sn", 0.7758, 0.222, 0.7362], ["O", 0.0162, 0.0212, 0.9637], ["Sn", 0.1629, 0.2089, 0.9323], ["O", 0.1319, 0.3099, 0.7396], ["Sn", 0.2958, 0.3537, 0.8209], ["O", 0.9875, 0.374, 0.807], ["O", 0.161, 0.5143, 0.9051], ["O", 0.0275, 0.7217, 0.9114], ["O", 0.8159, 0.1236, 0.7672], ["O", 0.6764, 0.3308, 0.9629], ["O", 0.8287, 0.8511, 0.9129], ["O", 0.4979, 0.9749, 0.6426], ["O", 0.292, 0.9308, 0.6927], ["O", 0.1724, 0.3828, 0.8543], ["Hf", 0.6703, 0.5009, 0.7699], ["O", 0.4863, 0.8128, 0.69], ["O", 0.5148, 0.1753, 0.9154], ["O", 0.1652, 0.1707, 0.7934], ["O", 0.4993, 0.5143, 0.7467], ["O", 0.1662, 0.8458, 0.9635], ["O", 0.6401, 0.6435, 0.796], ["O", 0.0085, 0.9918, 0.641], ["O", 0.6617, 0.3392, 0.6397], ["O", 0.6511, 0.3051, 0.75], ["O", 0.8435, 0.3526, 0.9079], ["O", 0.2993, 0.0726, 0.7489], ["O", 0.6822, 0.6985, 0.6893], ["O", 0.8065, 0.4859, 0.6871], ["Sn", 0.6636, 0.5295, 0.6655], ["Sn", 0.7123, 0.1998, 0.9357], ["O", 0.8155, 0.1602, 0.6412], ["O", 0.4865, 0.686, 0.9084], ["O", 0.299, 0.4913, 0.6943], ["O", 0.5075, 0.0251, 0.9638], ["O", 0.4895, 0.4922, 0.6388], ["Sn", 0.4977, 0.6354, 0.711], ["Hf", 0.1659, 0.4969, 0.7265], ["Hf", 0.5015, 0.879, 0.8913], ["O", 0.6885, 0.0341, 0.9084], ["O", 0.3491, 0.6723, 0.7416], ["O", 0.6707, 0.8393, 0.6394], ["O", 0.0129, 0.1948, 0.9033], ["O", 0.1715, 0.3399, 0.9632], ["O", 0.1416, 0.6281, 0.6927], ["Sn", 0.4872, 0.1453, 0.7742], ["O", 0.1872, 0.1489, 0.6966], ["O", 0.8423, 0.1883, 0.8572], ["O", 0.9862, 0.4805, 0.6401], ["O", 0.3542, 0.0085, 0.8073], ["Sn", 0.8277, 0.842, 0.7223], ["Sn", 0.0893, 0.0132, 0.8263], ["Sn", 0.642, 0.6852, 0.9358], ["O", 0.0117, 0.528, 0.9638], ["O", 0.769, 0.6731, 0.8524], ["O", 0.5256, 0.8056, 0.8088], ["O", 0.5135, 0.5183, 0.9629]]}, "structure_after_r2scan": {"lattice_angstrom": [[9.228, 5.328, 0.0], [-9.228, 5.328, 0.0], [0.0, 0.0, 45.361]], "sites_fractional": [["Si", 0.9978, 0.4944, 0.6039], ["Si", 0.1647, 0.8291, 0.6039], ["Si", 0.0006, 0.9962, 0.6051], ["Si", 0.1672, 0.3291, 0.6053], ["Si", 0.3319, 0.6618, 0.6032], ["Si", 0.3291, 0.162, 0.6051], ["Si", 0.4972, 0.4983, 0.6029], ["Si", 0.6662, 0.8308, 0.6041], ["Si", 0.4995, 0.993, 0.6056], ["Si", 0.664, 0.3313, 0.6029], ["Si", 0.8311, 0.6626, 0.6036], ["Si", 0.832, 0.1619, 0.6037], ["C", 0.1641, 0.663, 0.5905], ["C", 0.3337, 0.9972, 0.5917], ["C", 0.1655, 0.163, 0.5904], ["C", 0.3307, 0.4958, 0.5899], ["C", 0.4992, 0.8301, 0.59], ["C", 0.4964, 0.3291, 0.5906], ["C", 0.6651, 0.6642, 0.59], ["C", 0.8342, 0.9976, 0.5907], ["C", 0.6643, 0.1627, 0.5911], ["C", 0.832, 0.4962, 0.5897], ["C", 0.9992, 0.8298, 0.5906], ["C", 0.9996, 0.3286, 0.5909], ["Si", 0.1658, 0.666, 0.5487], ["Si", 0.3337, 0.9997, 0.5492], ["Si", 0.1664, 0.1661, 0.549], ["Si", 0.3327, 0.4991, 0.5485], ["Si", 0.4999, 0.8329, 0.5487], ["Si", 0.4989, 0.3322, 0.5487], ["Si", 0.6662, 0.6664, 0.5486], ["Si", 0.834, 0.9999, 0.5489], ["Si", 0.6658, 0.1655, 0.5489], ["Si", 0.8333, 0.4995, 0.5484], ["Si", 1.0, 0.8328, 0.5488], ["Si", 0.0001, 0.3321, 0.5489], ["C", 0.1667, 0.5, 0.5349], ["C", 0.3333, 0.8333, 0.5349], ["C", 0.1667, 1.0, 0.5349], ["C", 0.3333, 0.3333, 0.5349], ["C", 0.5, 0.6667, 0.5349], ["C", 0.5, 0.1667, 0.5349], ["C", 0.6667, 0.5, 0.5349], ["C", 0.8333, 0.8333, 0.5349], ["C", 0.6667, 1.0, 0.5349], ["C", 0.8333, 0.3333, 0.5349], ["C", 0.0, 0.6667, 0.5349], ["C", 0.0, 0.1667, 0.5349], ["Si", 0.1667, 0.5, 0.4931], ["Si", 0.3333, 0.8333, 0.4931], ["Si", 0.1667, 1.0, 0.4931], ["Si", 0.3333, 0.3333, 0.4931], ["Si", 0.5, 0.6667, 0.4931], ["Si", 0.5, 0.1667, 0.4931], ["Si", 0.6667, 0.5, 0.4931], ["Si", 0.8333, 0.8333, 0.4931], ["Si", 0.6667, 1.0, 0.4931], ["Si", 0.8333, 0.3333, 0.4931], ["Si", 0.0, 0.6667, 0.4931], ["Si", 0.0, 0.1667, 0.4931], ["C", 0.1667, 0.6667, 0.4792], ["C", 0.3333, 0.0, 0.4792], ["C", 0.1667, 0.1667, 0.4792], ["C", 0.3333, 0.5, 0.4792], ["C", 0.5, 0.8333, 0.4792], ["C", 0.5, 0.3333, 0.4792], ["C", 0.6667, 0.6667, 0.4792], ["C", 0.8333, 0.0, 0.4792], ["C", 0.6667, 0.1667, 0.4792], ["C", 0.8333, 0.5, 0.4792], ["C", 0.0, 0.8333, 0.4792], ["C", 0.0, 0.3333, 0.4792], ["Si", 0.1667, 0.6667, 0.4376], ["Si", 0.3333, 0.0, 0.4376], ["Si", 0.1667, 0.1667, 0.4376], ["Si", 0.3333, 0.5, 0.4376], ["Si", 0.5, 0.8333, 0.4376], ["Si", 0.5, 0.3333, 0.4376], ["Si", 0.6667, 0.6667, 0.4376], ["Si", 0.8333, 0.0, 0.4376], ["Si", 0.6667, 0.1667, 0.4376], ["Si", 0.8333, 0.5, 0.4376], ["Si", 0.0, 0.8333, 0.4376], ["Si", 0.0, 0.3333, 0.4376], ["C", 1.0, 0.5, 0.4239], ["C", 0.1667, 0.8333, 0.4239], ["C", 0.0, 0.0, 0.4239], ["C", 0.1667, 0.3333, 0.4239], ["C", 0.3333, 0.6667, 0.4239], ["C", 0.3333, 0.1667, 0.4239], ["C", 0.5, 0.5, 0.4239], ["C", 0.6667, 0.8333, 0.4239], ["C", 0.5, 1.0, 0.4239], ["C", 0.6667, 0.3333, 0.4239], ["C", 0.8333, 0.6667, 0.4239], ["C", 0.8333, 0.1667, 0.4239], ["Si", 1.0, 0.5, 0.3821], ["Si", 0.1667, 0.8333, 0.3821], ["Si", 0.0, 0.0, 0.3821], ["Si", 0.1667, 0.3333, 0.3821], ["Si", 0.3333, 0.6667, 0.3821], ["Si", 0.3333, 0.1667, 0.3821], ["Si", 0.5, 0.5, 0.3821], ["Si", 0.6667, 0.8333, 0.3821], ["Si", 0.5, 1.0, 0.3821], ["Si", 0.6667, 0.3333, 0.3821], ["Si", 0.8333, 0.6667, 0.3821], ["Si", 0.8333, 0.1667, 0.3821], ["C", 0.1667, 0.6667, 0.3682], ["C", 0.3333, 0.0, 0.3682], ["C", 0.1667, 0.1667, 0.3682], ["C", 0.3333, 0.5, 0.3682], ["C", 0.5, 0.8333, 0.3682], ["C", 0.5, 0.3333, 0.3682], ["C", 0.6667, 0.6667, 0.3682], ["C", 0.8333, 0.0, 0.3682], ["C", 0.6667, 0.1667, 0.3682], ["C", 0.8333, 0.5, 0.3682], ["C", 0.0, 0.8333, 0.3682], ["C", 0.0, 0.3333, 0.3682], ["H", 0.1667, 0.6667, 0.3446], ["H", 0.3333, 0.0, 0.3446], ["H", 0.1667, 0.1667, 0.3446], ["H", 0.3333, 0.5, 0.3446], ["H", 0.5, 0.8333, 0.3446], ["H", 0.5, 0.3333, 0.3446], ["H", 0.6667, 0.6667, 0.3446], ["H", 0.8333, 0.0, 0.3446], ["H", 0.6667, 0.1667, 0.3446], ["H", 0.8333, 0.5, 0.3446], ["H", 0.0, 0.8333, 0.3446], ["H", 0.0, 0.3333, 0.3446], ["Si", 0.0006, 0.5045, 0.9996], ["Si", 0.1668, 0.8351, 0.0016], ["Si", 0.0021, 0.0059, 0.0006], ["Si", 0.1682, 0.3374, 0.9996], ["Si", 0.3321, 0.6694, 0.9997], ["Si", 0.3342, 0.1723, 0.0007], ["Si", 0.5017, 0.5039, 0.9993], ["Si", 0.6655, 0.8346, 0.9997], ["Si", 0.5038, 0.0049, 0.0006], ["Si", 0.6689, 0.3344, 0.9987], ["Si", 0.8322, 0.6707, 0.0004], ["Si", 0.8347, 0.169, 1.0], ["C", 0.1666, 0.6697, 0.0145], ["C", 0.3343, 0.0034, 0.0134], ["C", 0.1678, 0.1709, 0.0141], ["C", 0.3345, 0.5034, 0.0133], ["C", 0.4997, 0.8361, 0.0135], ["C", 0.5021, 0.3363, 0.0131], ["C", 0.6668, 0.6692, 0.0142], ["C", 0.834, 0.0017, 0.0135], ["C", 0.6688, 0.1694, 0.0142], ["C", 0.8332, 0.5033, 0.013], ["C", 0.0009, 0.8369, 0.0137], ["C", 0.0013, 0.3372, 0.0132], ["Si", 0.1665, 0.6669, 0.0557], ["Si", 0.3337, 0.0005, 0.0555], ["Si", 0.1668, 0.1677, 0.0556], ["Si", 0.3335, 0.5006, 0.0551], ["Si", 0.5, 0.8337, 0.0553], ["Si", 0.5006, 0.334, 0.055], ["Si", 0.6664, 0.6668, 0.0555], ["Si", 0.8333, 0.0001, 0.0553], ["Si", 0.6672, 0.1671, 0.0555], ["Si", 0.8329, 0.5002, 0.055], ["Si", 0.9998, 0.8336, 0.0556], ["Si", 0.0003, 0.3342, 0.0551], ["C", 0.1667, 0.5, 0.0693], ["C", 0.3333, 0.8333, 0.0693], ["C", 0.1667, 1.0, 0.0693], ["C", 0.3333, 0.3333, 0.0693], ["C", 0.5, 0.6667, 0.0693], ["C", 0.5, 0.1667, 0.0693], ["C", 0.6667, 0.5, 0.0693], ["C", 0.8333, 0.8333, 0.0693], ["C", 0.6667, 1.0, 0.0693], ["C", 0.8333, 0.3333, 0.0693], ["C", 0.0, 0.6667, 0.0693], ["C", 0.0, 0.1667, 0.0693], ["Si", 0.1667, 0.5, 0.111], ["Si", 0.3333, 0.8333, 0.111], ["Si", 0.1667, 1.0, 0.111], ["Si", 0.3333, 0.3333, 0.111], ["Si", 0.5, 0.6667, 0.111], ["Si", 0.5, 0.1667, 0.111], ["Si", 0.6667, 0.5, 0.111], ["Si", 0.8333, 0.8333, 0.111], ["Si", 0.6667, 1.0, 0.111], ["Si", 0.8333, 0.3333, 0.111], ["Si", 0.0, 0.6667, 0.111], ["Si", 0.0, 0.1667, 0.111], ["C", 0.1667, 0.6667, 0.1249], ["C", 0.3333, 0.0, 0.1249], ["C", 0.1667, 0.1667, 0.1249], ["C", 0.3333, 0.5, 0.1249], ["C", 0.5, 0.8333, 0.1249], ["C", 0.5, 0.3333, 0.1249], ["C", 0.6667, 0.6667, 0.1249], ["C", 0.8333, 0.0, 0.1249], ["C", 0.6667, 0.1667, 0.1249], ["C", 0.8333, 0.5, 0.1249], ["C", 0.0, 0.8333, 0.1249], ["C", 0.0, 0.3333, 0.1249], ["Si", 0.1667, 0.6667, 0.1665], ["Si", 0.3333, 0.0, 0.1665], ["Si", 0.1667, 0.1667, 0.1665], ["Si", 0.3333, 0.5, 0.1665], ["Si", 0.5, 0.8333, 0.1665], ["Si", 0.5, 0.3333, 0.1665], ["Si", 0.6667, 0.6667, 0.1665], ["Si", 0.8333, 0.0, 0.1665], ["Si", 0.6667, 0.1667, 0.1665], ["Si", 0.8333, 0.5, 0.1665], ["Si", 0.0, 0.8333, 0.1665], ["Si", 0.0, 0.3333, 0.1665], ["C", 1.0, 0.5, 0.1803], ["C", 0.1667, 0.8333, 0.1803], ["C", 0.0, 0.0, 0.1803], ["C", 0.1667, 0.3333, 0.1803], ["C", 0.3333, 0.6667, 0.1803], ["C", 0.3333, 0.1667, 0.1803], ["C", 0.5, 0.5, 0.1803], ["C", 0.6667, 0.8333, 0.1803], ["C", 0.5, 1.0, 0.1803], ["C", 0.6667, 0.3333, 0.1803], ["C", 0.8333, 0.6667, 0.1803], ["C", 0.8333, 0.1667, 0.1803], ["Si", 1.0, 0.5, 0.222], ["Si", 0.1667, 0.8333, 0.222], ["Si", 0.0, 0.0, 0.222], ["Si", 0.1667, 0.3333, 0.222], ["Si", 0.3333, 0.6667, 0.222], ["Si", 0.3333, 0.1667, 0.222], ["Si", 0.5, 0.5, 0.222], ["Si", 0.6667, 0.8333, 0.222], ["Si", 0.5, 1.0, 0.222], ["Si", 0.6667, 0.3333, 0.222], ["Si", 0.8333, 0.6667, 0.222], ["Si", 0.8333, 0.1667, 0.222], ["C", 0.1667, 0.6667, 0.2359], ["C", 0.3333, 0.0, 0.2359], ["C", 0.1667, 0.1667, 0.2359], ["C", 0.3333, 0.5, 0.2359], ["C", 0.5, 0.8333, 0.2359], ["C", 0.5, 0.3333, 0.2359], ["C", 0.6667, 0.6667, 0.2359], ["C", 0.8333, 0.0, 0.2359], ["C", 0.6667, 0.1667, 0.2359], ["C", 0.8333, 0.5, 0.2359], ["C", 0.0, 0.8333, 0.2359], ["C", 0.0, 0.3333, 0.2359], ["H", 0.1667, 0.6667, 0.2595], ["H", 0.3333, 0.0, 0.2595], ["H", 0.1667, 0.1667, 0.2595], ["H", 0.3333, 0.5, 0.2595], ["H", 0.5, 0.8333, 0.2595], ["H", 0.5, 0.3333, 0.2595], ["H", 0.6667, 0.6667, 0.2595], ["H", 0.8333, 0.0, 0.2595], ["H", 0.6667, 0.1667, 0.2595], ["H", 0.8333, 0.5, 0.2595], ["H", 0.0, 0.8333, 0.2595], ["H", 0.0, 0.3333, 0.2595], ["O", 0.1737, 0.3268, 0.6412], ["O", 0.2909, 0.1646, 0.8442], ["O", 0.332, 0.8467, 0.917], ["Sn", 0.8347, 0.1409, 0.8099], ["O", 0.9964, 0.9425, 0.8683], ["Sn", 0.3364, 0.5165, 0.8822], ["O", 0.8328, 0.6909, 0.9638], ["O", 0.0976, 0.8245, 0.8326], ["Hf", 0.9699, 0.7221, 0.8675], ["O", 0.6466, 0.7918, 0.7427], ["O", 0.6014, 0.3237, 0.8627], ["O", 0.1749, 0.0215, 0.9187], ["Sn", 0.3627, 0.8186, 0.8258], ["O", 0.8347, 0.1652, 0.9643], ["Sn", 0.3197, 0.7917, 0.6658], ["O", 0.4987, 0.988, 0.7486], ["Hf", 0.9857, 0.3536, 0.8794], ["O", 0.3539, 0.7025, 0.8625], ["Sn", 0.1589, 0.1473, 0.7466], ["O", 0.4738, 0.5127, 0.851], ["Sn", 0.6835, 0.9738, 0.6698], ["O", 0.6631, 0.857, 0.8654], ["O", 0.6783, 0.5489, 0.9109], ["O", 0.8264, 0.6564, 0.6391], ["O", 0.457, 0.9762, 0.8584], ["O", 0.3149, 0.6704, 0.9641], ["O", 0.7286, 0.1796, 0.6933], ["Sn", 0.1442, 0.9806, 0.6686], ["O", 0.9969, 0.8228, 0.6958], ["O", 0.6568, 0.8285, 0.9641], ["O", 0.8798, 0.9796, 0.8187], ["O", 0.3166, 0.1573, 0.6422], ["O", 0.3269, 0.6547, 0.6388], ["Sn", 0.5382, 0.3553, 0.9006], ["Sn", 0.4875, 0.1605, 0.8373], ["Sn", 0.0161, 0.5336, 0.8119], ["O", 0.3439, 0.3459, 0.9069], ["O", 0.9601, 0.4301, 0.7278], ["O", 0.3258, 0.1688, 0.9637], ["Hf", 0.1638, 0.6422, 0.9356], ["O", 0.5035, 0.387, 0.69], ["Sn", 0.3005, 0.9043, 0.734], ["O", 0.6493, 0.1552, 0.81], ["O", 0.9914, 0.5362, 0.8563], ["O", 0.8318, 0.9998, 0.6991], ["Sn", 0.4954, 0.6549, 0.775], ["Sn", 0.3443, 0.0155, 0.9396], ["O", 0.1738, 0.8343, 0.641], ["Sn", 0.6431, 0.7086, 0.8364], ["O", 0.5035, 0.3035, 0.7994], ["Sn", 0.9783, 0.6353, 0.7128], ["O", 0.9947, 0.9548, 0.7504], ["O", 0.1318, 0.7215, 0.7449], ["Sn", 0.3199, 0.3289, 0.6689], ["Hf", 0.8565, 0.0039, 0.885], ["O", 0.8531, 0.529, 0.7929], ["O", 0.2133, 0.672, 0.8009], ["Sn", 0.9915, 0.8437, 0.9381], ["O", 0.3297, 0.4856, 0.7938], ["O", 0.8245, 0.643, 0.7383], ["Sn", 0.8269, 0.3356, 0.6623], ["Sn", 0.7954, 0.229, 0.7353], ["O", 0.0176, 0.0142, 0.9638], ["Sn", 0.1695, 0.2013, 0.9343], ["O", 0.1334, 0.3117, 0.7395], ["Sn", 0.3103, 0.344, 0.8221], ["O", 0.9925, 0.3429, 0.8058], ["O", 0.1639, 0.5029, 0.9055], ["O", 0.029, 0.7145, 0.9111], ["O", 0.8148, 0.1132, 0.7652], ["O", 0.6749, 0.3266, 0.963], ["O", 0.8281, 0.8434, 0.9156], ["O", 0.5014, 0.9765, 0.6426], ["O", 0.3002, 0.9417, 0.6911], ["O", 0.1827, 0.3712, 0.8546], ["Hf", 0.6884, 0.5005, 0.7691], ["O", 0.4946, 0.8167, 0.6904], ["O", 0.5137, 0.1672, 0.9157], ["O", 0.1657, 0.166, 0.7946], ["O", 0.5179, 0.5122, 0.7464], ["O", 0.1657, 0.8384, 0.9636], ["O", 0.6553, 0.6361, 0.7967], ["O", 0.0062, 0.992, 0.6409], ["O", 0.6652, 0.3385, 0.6398], ["O", 0.666, 0.3036, 0.7507], ["O", 0.8413, 0.3337, 0.9073], ["O", 0.3152, 0.0916, 0.7496], ["O", 0.6886, 0.6927, 0.6903], ["O", 0.8164, 0.4867, 0.6872], ["Sn", 0.6681, 0.5251, 0.6654], ["Sn", 0.7082, 0.1917, 0.9369], ["O", 0.8185, 0.159, 0.6411], ["O", 0.4853, 0.677, 0.9095], ["O", 0.3144, 0.4912, 0.6941], ["O", 0.5068, 0.0207, 0.964], ["O", 0.4932, 0.4924, 0.6392], ["Sn", 0.5078, 0.6417, 0.7118], ["Hf", 0.1806, 0.5027, 0.725], ["Hf", 0.4997, 0.8674, 0.8919], ["O", 0.6848, 0.0231, 0.9097], ["O", 0.3609, 0.6581, 0.7431], ["O", 0.6721, 0.836, 0.6396], ["O", 0.0164, 0.1881, 0.9056], ["O", 0.1712, 0.3356, 0.9635], ["O", 0.1552, 0.6335, 0.6921], ["Sn", 0.5052, 0.1423, 0.7748], ["O", 0.1924, 0.1511, 0.6962], ["O", 0.8636, 0.1668, 0.8566], ["O", 0.9922, 0.4825, 0.64], ["O", 0.3676, 0.996, 0.8059], ["Sn", 0.838, 0.842, 0.722], ["Sn", 0.0832, 0.0053, 0.8265], ["Sn", 0.6396, 0.6741, 0.9375], ["O", 0.0113, 0.5228, 0.9638], ["O", 0.7845, 0.6623, 0.8527], ["O", 0.5298, 0.7928, 0.8097], ["O", 0.509, 0.5089, 0.9636]]}, "definitions": "The barrier for holes is the channel's valence edge less the insulator's, and that for electrons is the insulator's conduction edge less the channel's. By our own rule, the glass's valence edge passes over one filled level for every 20 anions, which in oxides usually puts it 0.2 to 0.7 eV under the highest, and with nitrogen can put it further. Its conduction edge passes over up to as many empty levels that are spread over fewer than ten atoms.", "run_times": ["r²SCAN and HSE06 on the channel's crystal (8 atoms): 8 s on 16 vCPUs (Intel Xeon).", "melt, quench and vibrations of the glass with PET-MAD, 6 runs (105 atoms): 2,421 to 2,535 s each on 4 vCPUs (AMD EPYC).", "r²SCAN relaxation of the glass in the DFT code, 6 runs (105 atoms): 154 to 639 s each on 16 vCPUs (AMD EPYC, Intel Xeon).", "levels of the glass in the DFT code, once with HSE06 and twice with dielectric-dependent PBE0, 6 runs (105 atoms): 308 to 719 s each on 16 vCPUs (AMD EPYC, Intel Xeon).", "melt and quench of the insulator on the channel with PET-MAD, 10 runs (285 atoms): 1,310 to 2,521 s each on 16 vCPUs (AMD EPYC).", "r²SCAN relaxation of the stack in the DFT code, 10 runs (381 atoms): 249 to 688 s each on 16 vCPUs (AMD EPYC, Intel Xeon)."]}